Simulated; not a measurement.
{"formula": "SrHgAs2O7", "space_group": "P-1", "property": "effective masses", "method": {"name": "r²SCAN without spin–orbit coupling or phonons, as the bare bands' conductivity masses, averaged over each edge's carriers at 300 K", "program": "The DFT code and BoltzTraP2 26.3.1", "known_error": "In our tests against HSE06 with spin–orbit coupling, r²SCAN's mean masses were 8% off for the electrons of 12 semiconductors and 13% off for the holes of nine, which were mostly too light."}, "notes": ["A carrier's mass is the harmonic mean over directions.", "The distance to the next band is the least at one k-point, among the states within 0.1 eV of the edge.", "Spin–orbit coupling on its heavy atoms can change the masses markedly.", "Coordinates of k are in the reciprocal axes of the conventional cell.", "The remaining notes are on the crystal's structure and ground state.", "The gap in r²SCAN is typically 20 to 30% too narrow, by our tests."], "values": {"electron_mass_mₑ": 0.41, "electron_masses_by_direction_mₑ": {"at 3° from a": 0.32, "at 8° from the normal to the ac plane": 0.43, "at 7° from c": 0.52}, "electron_density_of_states_mass_mₑ": 0.41, "effective_density_of_conduction_states_at_300_K_per_cm3": 6.5e+18, "conduction_bottom_at": "Γ", "distance_to_the_next_conduction_band_eV": 1.87, "hole_mass_mₑ": 2.9, "hole_masses_by_direction_mₑ": {"at 4° from a": 1.0, "at 16° from [011]": 26, "at 15° from [01−1]": 40}, "hole_density_of_states_mass_mₑ": 7.0, "effective_density_of_valence_states_at_300_K_per_cm3": 4.6e+20, "valence_top_at": "near k = (0, 0.4, 0.35)", "distance_to_the_next_valence_band_eV": 0.05}, "structure": {"cell": {"a": 5.822, "b": 7.292, "c": 7.545, "alpha": 101.49, "beta": 89.76, "gamma": 98.96}, "sites": [["Sr", "2i", 0.1826, 0.2719, 0.4383], ["Hg", "2i", 0.189, 0.1736, 0.9066], ["As", "2i", 0.2912, 0.6678, 0.8792], ["As", "2i", 0.3152, 0.7755, 0.3174], ["O", "2i", 0.0859, 0.8065, 0.8655], ["O", "2i", 0.1089, 0.9141, 0.3235], ["O", "2i", 0.2192, 0.4488, 0.7621], ["O", "2i", 0.2583, 0.6308, 0.4622], ["O", "2i", 0.2896, 0.6237, 0.1011], ["O", "2i", 0.4107, 0.1085, 0.6588], ["O", "2i", 0.4399, 0.2239, 0.153]], "relaxed_in": "r²SCAN", "starting_structure": "a calculated one from the Materials Project"}, "ground_state": {"method": "r²SCAN", "program": "dft", "energy_above_hull_meV_per_atom": 0, "magnetic_order": "none"}, "run_times": {"this_property": ["r²SCAN single point with band energies, 5 runs (22 atoms, 36 k-points): from 17 s (bands at 91 k-points) to 38 s (bands at 269 k-points) on 16 vCPUs (AMD EPYC), summing to 2.3 min.", "r²SCAN single point with band energies (22 atoms, 36 k-points, bands at 1 k-point): 20 s on 4 vCPUs (AMD EPYC).", "BoltzTraP2, band interpolation and Boltzmann transport (22 atoms, 4 bands, 624 irreducible k-points): 10 s on 4 vCPUs (AMD EPYC).", "Together these used 38 vCPU-minutes."]}}